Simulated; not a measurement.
{"series": "Guests making the same hops into vacancies of amorphous Hf₄₁Si₁₁N₄₈, in which only the guest changes", "guest": "P", "host": "amorphous Hf₄₁Si₁₁N₄₈", "what": "One P atom on a site of Hf, hopping into a vacancy of that site's element beside it. A real glass needn't diffuse by vacancies, which can close up, above all when it's warm.", "method": "Plane-wave PAW DFT in our DFT code, in neutral cells at the host's own lattice, with a Gaussian smearing of 0.1 eV and no vibrational terms. r²SCAN relaxed the atoms to about 0.025 eV/Å, and ran climbing-image elastic bands to 0.06, at the one k-point (¼, ¼, ¼) and without the program's default test that a top has only one unstable direction. Its energies are single points with a search for lower electronic states, on a shifted 2×2×2 mesh, with a smooth cutoff centred on 510 eV, and are extrapolated to no smearing. PBEsol and RPBE have the same structures, scaled to the host's volume in that functional, with no relaxation or search of their own, so a very low barrier can come out negative. They start from r²SCAN's state, or for a foreign guest from V to Ni afresh, with a moment on it.", "search": "The learned potential PET-MAD-S 1.6 tried 24 random vacancies, each with up to three of its nearest like atoms. 21 stayed open at both ends of a hop with a barrier, and each took its easiest such hop. r²SCAN ran 12 of them for the host's own atom, and these are among those that it confirmed. So they aren't a fair sample of all its sites, and probably favour that atom over a guest. A guest starts from that atom's band. The potential also relaxed three bowed paths for it, and r²SCAN ran the lowest that went another way, if that was about as low. Other neighbours' hops, and the vacancy's way back round the guest, weren't tried.", "definitions": "The substitution energy is that of exchanging a host atom for the guest, with both elements as reservoirs. It and the binding count from any lower state to which the host relaxed once its atom was put back (host_settled_by_eV). A vacancy's formation energy is against its own element too. The binding is positive where the guest makes the vacancy cheaper to form. The barrier is the path's top over its start. The activation over the host's own atom is the guest's barrier, less that atom's on the same hop and less the binding. An element's reference is its crystal, relaxed in each functional: black P, which swells by over 30% in RPBE; hexagonal close-packed Hf. A rate is (kT/h) exp(−barrier/kT), with that prefactor assumed, for a guest that is already at the start. It ignores the hop back, and so is no rate of diffusion. Neighbours lie within 0.45 Å of the sum of the two covalent radii. Charges and volumes are Bader's, and are null where the program warned of unstable basins at or beside the guest, and for Be, whose charges proved erratic. Moments are Hirshfeld's, and in a host that is otherwise no magnet a small one on the cell alone may be an artefact. atoms_near lists those within 3.6 Å of the guest, by their x, y and z from it in Å. band is at the one k-point, and gives each image's distance of the guest from its start in Å, and its energy in eV. Of the other bands, an unfinished one was usually stopped as too high, so its top is no saddle, and one to no well ends under 0.05 eV below its top. band's_warnings are the program's own codes. estimated_change_at_a_relaxed_volume_eV comes from the pressures and the bulk modulus, and isn't included in any value.", "lab_check": "This sort of host hasn't been checked. In metallic glasses, changes between guests in the main method's mean activation over the host's own atom missed those in measured activation energies of diffusion by 105% of their size.", "known_errors": "Sites differ, and one guest's barriers in one host scatter by a median 60% of their mean. A missed path leaves a barrier too high. Twice as many bowed paths from another seed moved 48 barriers by a mean of 0.000 eV (0.0% of their mean size). Going from the one k-point to the mesh moved 1309 barriers of voids and vacancies by a mean of 0.05 eV (5% of their mean size), and a 3×3×3 mesh then moved 16 voids' barriers by a mean of 0.02 eV (1% of their mean size). VASP's r²SCAN, on the same structures, differed from 23 barriers by a mean of 0.005 eV (0.5% of their mean size). The test of a top's order left 13 voids' barriers unchanged, 12 of them in metallic glasses. Three more, in trial cells of nitrides, gave no comparison, as the repeat found a lower start. No larger cell was tried.", "the_host": {"cells": "3 periodic cells with no surface, chosen from four or five for a low energy and no strong Bragg peak, though so small a cell can be partly ordered or demixed. Learned potentials quenched them from the melt (NEP89, under 1 GPa, at about 600 K/ps; PET-MAD-S 1.6 at about 300 K/ps), with springs to keep hot anions from pairing. The learned PET-MAD-S 1.6 annealed each briefly and kept whichever of 430 or more local disturbances, swaps of unlike atoms among them, lowered it, and r²SCAN relaxed it to about zero stress. Such a glass can still settle further, and a deposited film can be more porous, less pure or crystalline.", "atoms_in_a_cell": {"Hf": 46, "N": 54, "Si": 12}, "in_r²SCAN_without_spin": {"density_g_cm3": 9.89, "one_cell's_rough_bulk_modulus_GPa": 170, "states_at_the_Fermi_level_per_eV_and_atom": 0.15, "mean_Bader_charges_e": {"Hf": 2.19, "N": -1.85, "Si": -0.09}}}, "over_the_hops": {"on_Hf_sites": {"substitution_energy_eV": {"count": 4, "mean": {"r²SCAN": 2.97, "PBEsol": 2.99, "RPBE": 2.7}, "r²SCAN's_range": [1.15, 3.81], "r²SCAN's_standard_error": 0.62, "methods'_agreement_beyond_0.05_eV": {"on_each_member's_sign": {"agree": 4, "disagree": 0}, "on_each_pair's_order": {"agree": 5, "disagree": 0, "too_close_to_tell": 1}}}, "binding_to_the_vacancy_eV": {"count": 1, "mean": {"r²SCAN": 0.13, "PBEsol": 0.11, "RPBE": 0.14}, "methods'_agreement_beyond_0.05_eV": {"on_each_member's_sign": {"agree": 1, "disagree": 0}}}, "barrier_eV": {"count": 4, "mean": {"r²SCAN": 1.52, "PBEsol": 1.31, "RPBE": 1.42}, "r²SCAN's_range": [0.89, 1.9], "r²SCAN's_standard_error": 0.23, "methods'_agreement_beyond_0.05_eV": {"on_each_member's_sign": {"agree": 4, "disagree": 0}, "on_each_pair's_order": {"agree": 5, "disagree": 1}}}, "activation_over_the_host's_own_atom_eV": {"count": 1, "mean": {"r²SCAN": 0.42, "PBEsol": 0.14, "RPBE": 0.27}, "methods'_agreement_beyond_0.05_eV": {"on_each_member's_sign": {"agree": 1, "disagree": 0}}}}}, "hops": [{"hop": 1, "cell": 1, "between_sites_of": "Hf", "no_binding": "The guest's places with and without the vacancy are 1.6 Å apart, so the difference between two sites might count as binding.", "doubts": ["Some of these results are doubtful; see the notes after them."], "barrier_eV": {"r²SCAN": 1.49, "PBEsol": 1.1, "RPBE": 1.5}, "end_over_start_eV": {"r²SCAN": 1.43, "PBEsol": 0.82, "RPBE": 1.42}, "substitution_energy_eV": {"r²SCAN": 3.81, "PBEsol": 3.81, "RPBE": 3.4}, "barrier_of_the_host's_own_atom_eV": {"r²SCAN": 1.19, "PBEsol": 1.19, "RPBE": 1.15}, "vacancy's_formation_energy_with_no_guest_eV": {"r²SCAN": 2.81, "PBEsol": 3.36, "RPBE": 2.31}, "log10_of_the_hop's_rate_per_s": {"100 °C": {"r²SCAN": -7.2, "PBEsol": -2.0, "RPBE": -7.4, "spread": 5.4}, "400 °C": {"r²SCAN": 2.0, "PBEsol": 4.9, "RPBE": 1.9, "spread": 3.0}}, "in_r²SCAN": {"with_no_vacancy": {"distance_from_the_site_Å": 0.8, "neighbours": {"Hf": {"count": 4, "shortest_Å": 2.65, "mean_Å": 2.96}, "N": {"count": 1, "shortest_Å": 1.73, "mean_Å": 1.73}, "Si": {"count": 2, "shortest_Å": 2.29, "mean_Å": 2.37}}, "charge_e": -0.03, "volume_Å³": 16.3, "moment_μB": 0.0}, "at_the_start": {"neighbours": {"Hf": {"count": 2, "shortest_Å": 3.08, "mean_Å": 3.1}, "N": {"count": 2, "shortest_Å": 1.72, "mean_Å": 1.72}, "Si": {"count": 1, "shortest_Å": 2.38, "mean_Å": 2.38}}, "charge_e": 1.25, "volume_Å³": 14.4, "moment_μB": 0.0, "atoms_near": "N 1.06 -1.31 -0.35; N -0.36 1.05 -1.32; Si -2.18 -0.79 0.54; Si 0.50 -2.67 0.76; Si -0.78 2.67 -0.65; N 0.76 -0.63 2.89; Hf -1.93 -0.25 -2.39; Hf 0.35 -2.32 -2.06; N 3.13 0.32 0.74; N 0.46 3.23 0.42; N -1.33 1.82 2.44; N 0.05 -0.69 -3.40"}, "at_the_top": {"neighbours": {"Hf": {"count": 3, "shortest_Å": 2.9, "mean_Å": 3.01}, "N": {"count": 3, "shortest_Å": 1.71, "mean_Å": 1.79}}, "charge_e": 1.98, "volume_Å³": 11.3, "moment_μB": 0.0, "cell's_moment_μB": 0.7, "atoms_near": "N -0.25 -1.57 0.64; N 0.78 -0.59 -1.51; N -1.66 0.65 -0.49; N 1.88 -0.06 1.77; N 0.56 2.33 -1.43; Hf -0.94 -2.50 -1.14; Hf -0.97 1.13 -2.51; Si -2.11 2.23 0.24; N -0.87 2.80 1.31; Hf 1.97 -2.05 1.50; N -1.58 -1.03 -2.61; Hf 0.87 3.20 0.37; Si -0.94 -2.81 1.71"}, "moving_most_across_the_top": "Hf, 3.7 Å from the guest", "at_the_end": {"neighbours": {"Hf": {"count": 4, "shortest_Å": 2.84, "mean_Å": 3.09}, "N": {"count": 3, "shortest_Å": 1.72, "mean_Å": 1.77}}, "charge_e": 2.04, "volume_Å³": 11.0, "moment_μB": 0.0}, "jump_Å": 1.7, "neighbours_left_behind": 2, "other_atoms_that_moved_over_1_Å": ["Si 1.2", "N 1.1"], "band": [[0.0, 0.0], [0.5, 0.59], [1.2, 0.81], [1.7, 1.48], [1.8, 1.54], [1.7, 1.56], [1.7, 1.51], [1.7, 1.44]], "moved_with_spin": false, "rise_in_the_cell's_pressure_from_start_to_top_GPa": -0.54, "estimated_change_at_a_relaxed_volume_eV": {"barrier": 0.02}}, "notes_on_the_results": {"doubts": ["The motion across the top is chiefly that of other atoms, so the barrier of the hopping atom's own step may differ."]}}, {"hop": 2, "cell": 1, "between_sites_of": "Hf", "left_the_site": "With no vacancy beside it, the guest slid 2.0 Å off the site.", "doubts": ["At the start, the guest lies over 1 Å from its place in the hop of the host's own atom."], "barrier_eV": {"r²SCAN": 1.9, "PBEsol": 1.61, "RPBE": 1.77}, "end_over_start_eV": {"r²SCAN": 1.46, "PBEsol": 1.16, "RPBE": 1.31}, "substitution_energy_eV": {"r²SCAN": 1.15, "PBEsol": 1.57, "RPBE": 1.1}, "binding_to_the_vacancy_eV": {"r²SCAN": 0.13, "PBEsol": 0.11, "RPBE": 0.14}, "activation_over_the_host's_own_atom_eV": {"r²SCAN": 0.42, "PBEsol": 0.14, "RPBE": 0.27}, "barrier_of_the_host's_own_atom_eV": {"r²SCAN": 1.35, "PBEsol": 1.35, "RPBE": 1.36}, "vacancy's_formation_energy_with_no_guest_eV": {"r²SCAN": 2.23, "PBEsol": 2.63, "RPBE": 1.91}, "log10_of_the_hop's_rate_per_s": {"100 °C": {"r²SCAN": -12.7, "PBEsol": -8.8, "RPBE": -11.0, "spread": 3.9}, "400 °C": {"r²SCAN": -1.0, "PBEsol": 1.1, "RPBE": -0.1, "spread": 2.1}}, "in_r²SCAN": {"with_no_vacancy": {"distance_from_the_site_Å": 2.0, "neighbours": {"Hf": {"count": 5, "shortest_Å": 2.64, "mean_Å": 2.75}, "Si": {"count": 1, "shortest_Å": 2.28, "mean_Å": 2.28}}, "charge_e": -1.53, "volume_Å³": 25.0, "moment_μB": 0.0}, "at_the_start": {"neighbours": {"Hf": {"count": 5, "shortest_Å": 2.63, "mean_Å": 2.76}, "Si": {"count": 1, "shortest_Å": 2.28, "mean_Å": 2.28}}, "charge_e": -1.53, "volume_Å³": 25.6, "moment_μB": 0.0, "atoms_near": "Si 1.81 0.00 -1.38; Hf 2.18 -0.64 1.32; Hf -2.64 0.24 -0.47; Hf -0.55 -0.90 -2.53; Hf -0.08 2.22 -1.64; N -2.01 -1.73 -1.18; Hf -0.70 -2.88 -0.05; N 1.29 -2.65 0.75; N -1.54 2.72 -0.26; N -2.64 0.64 1.60; N -1.88 0.87 -2.59; N 2.48 1.35 1.80"}, "at_the_top": {"neighbours": {"Hf": {"count": 3, "shortest_Å": 2.63, "mean_Å": 2.87}, "N": {"count": 1, "shortest_Å": 1.71, "mean_Å": 1.71}}, "charge_e": 0.42, "volume_Å³": 21.6, "moment_μB": 0.2, "cell's_moment_μB": 0.6, "atoms_near": "N 1.68 0.06 -0.32; N -1.03 -0.88 2.06; Hf 1.29 2.28 -0.13; Hf 1.49 -1.98 -1.19; N 1.12 -2.67 0.92; Hf -2.92 -0.56 1.27; Si 0.65 1.59 2.83; N 0.37 2.45 -2.24; N -3.33 -0.58 -0.87; Si -2.35 2.53 0.75"}, "moving_most_across_the_top": "the guest", "at_the_end": {"neighbours": {"Hf": {"count": 4, "shortest_Å": 2.71, "mean_Å": 2.91}, "N": {"count": 1, "shortest_Å": 1.75, "mean_Å": 1.75}, "Si": {"count": 1, "shortest_Å": 2.23, "mean_Å": 2.23}}, "charge_e": -0.3, "volume_Å³": 19.7, "moment_μB": 0.0}, "jump_Å": 4.91, "neighbours_left_behind": 6, "other_atoms_that_moved_over_1_Å": [], "band": [[0.0, 0.0], [1.0, 1.06], [1.8, 1.56], [2.9, 2.02], [3.1, 1.64], [3.3, 1.61], [3.5, 1.26], [3.8, 1.34], [4.2, 1.23], [4.2, 1.78], [4.9, 1.55]], "band's_warnings": ["neb_end_point"], "other_bands'_tops_eV": ["2.09"], "moved_with_spin": false, "rise_in_the_cell's_pressure_from_start_to_top_GPa": -0.17, "estimated_change_at_a_relaxed_volume_eV": {"barrier": 0.0}}}, {"hop": 3, "cell": 2, "between_sites_of": "Hf", "no_binding": "Beside the vacancy the guest led to an arrangement that is lower for the host's own atom too, and that gain would count as binding.", "doubts": ["Some of these results are doubtful; see the notes after them."], "barrier_eV": {"r²SCAN": 1.82, "PBEsol": 1.77, "RPBE": 1.58}, "end_over_start_eV": {"r²SCAN": 0.96, "PBEsol": 0.96, "RPBE": 0.93}, "substitution_energy_eV": {"r²SCAN": 3.19, "PBEsol": 2.92, "RPBE": 2.92}, "barrier_of_the_host's_own_atom_eV": {"r²SCAN": 2.84, "PBEsol": 2.73, "RPBE": 2.54}, "log10_of_the_hop's_rate_per_s": {"100 °C": {"r²SCAN": -11.7, "PBEsol": -11.0, "RPBE": -8.4, "spread": 3.3}, "400 °C": {"r²SCAN": -0.5, "PBEsol": -0.1, "RPBE": 1.3, "spread": 1.8}}, "in_r²SCAN": {"with_no_vacancy": {"distance_from_the_site_Å": 0.8, "neighbours": {"Hf": {"count": 3, "shortest_Å": 2.74, "mean_Å": 2.95}, "N": {"count": 2, "shortest_Å": 1.65, "mean_Å": 1.73}, "Si": {"count": 1, "shortest_Å": 2.43, "mean_Å": 2.43}}, "charge_e": 1.07, "volume_Å³": 15.9, "moment_μB": 0.0}, "at_the_start": {"neighbours": {"Hf": {"count": 2, "shortest_Å": 2.95, "mean_Å": 3.08}, "N": {"count": 2, "shortest_Å": 1.67, "mean_Å": 1.68}, "Si": {"count": 1, "shortest_Å": 2.39, "mean_Å": 2.39}}, "charge_e": 1.3, "volume_Å³": 15.1, "moment_μB": 0.0, "atoms_near": "N -1.55 0.36 0.51; N 0.55 -1.49 0.58; Si 0.95 1.57 1.53; N 2.41 -0.41 -1.27; Hf 1.19 0.58 -2.63; N 0.29 2.39 -2.05; Hf -2.96 -1.20 0.37; N -1.99 -2.30 -1.06; Hf 2.79 -1.74 0.30; Hf -2.08 1.08 2.37; Hf -0.05 -3.31 -0.52; Si 0.17 0.27 3.48"}, "at_the_top": {"neighbours": {"Hf": {"count": 3, "shortest_Å": 2.56, "mean_Å": 2.94}, "N": {"count": 1, "shortest_Å": 1.64, "mean_Å": 1.64}}, "charge_e": 0.68, "volume_Å³": 16.7, "moment_μB": 0.0, "cell's_moment_μB": 0.5, "atoms_near": "N -0.73 -1.47 -0.10; N -1.50 1.71 0.08; Hf -0.96 -1.26 2.01; Si 2.72 -0.61 0.84; Hf 1.27 0.65 2.68; N 1.59 2.50 -0.76; Hf 2.71 0.96 -1.46; N -0.94 0.63 3.05; N 1.59 -0.05 -2.84; Hf -0.17 3.27 0.53; Hf -2.73 1.09 1.58; N -1.94 0.63 -2.71; N 1.10 2.60 2.13"}, "moving_most_across_the_top": "the guest", "at_the_end": {"neighbours": {"Hf": {"count": 4, "shortest_Å": 2.67, "mean_Å": 3.04}, "N": {"count": 3, "shortest_Å": 1.66, "mean_Å": 1.71}}, "charge_e": 2.14, "volume_Å³": 10.4, "moment_μB": 0.0}, "jump_Å": 3.49, "neighbours_left_behind": 4, "other_atoms_that_moved_over_1_Å": ["N 1.1"], "band": [[0.0, 0.0], [0.9, 0.71], [1.2, 0.92], [1.8, 1.32], [2.0, 1.65], [2.4, 1.3], [2.4, 1.19], [2.4, 1.42], [2.8, 1.84], [3.1, 1.78], [3.5, 0.99]], "other_bands'_tops_eV": ["2.23"], "moved_with_spin": false, "rise_in_the_cell's_pressure_from_start_to_top_GPa": 0.64, "estimated_change_at_a_relaxed_volume_eV": {"barrier": -0.02}}, "notes_on_the_results": {"doubts": ["At the start, a host atom lies over 1 Å from its place in the hop of the host's own atom.", "At the end, a host atom lies over 1 Å from its place in the hop of the host's own atom."]}}, {"hop": 4, "cell": 3, "between_sites_of": "Hf", "no_binding": "The guest's places with and without the vacancy are 1.4 Å apart, so the difference between two sites might count as binding.", "barrier_eV": {"r²SCAN": 0.89, "PBEsol": 0.78, "RPBE": 0.82}, "end_over_start_eV": {"r²SCAN": -0.32, "PBEsol": -0.46, "RPBE": -0.33}, "substitution_energy_eV": {"r²SCAN": 3.75, "PBEsol": 3.66, "RPBE": 3.37}, "barrier_of_the_host's_own_atom_eV": {"r²SCAN": 1.84, "PBEsol": 1.82, "RPBE": 1.55}, "vacancy's_formation_energy_with_no_guest_eV": {"r²SCAN": 2.15, "PBEsol": 2.54, "RPBE": 1.77}, "log10_of_the_hop's_rate_per_s": {"100 °C": {"r²SCAN": 0.8, "PBEsol": 2.4, "RPBE": 1.8, "spread": 1.6}, "400 °C": {"r²SCAN": 6.5, "PBEsol": 7.3, "RPBE": 7.0, "spread": 0.8}}, "in_r²SCAN": {"with_no_vacancy": {"distance_from_the_site_Å": 0.6, "neighbours": {"Hf": {"count": 5, "shortest_Å": 2.86, "mean_Å": 3.01}, "N": {"count": 3, "shortest_Å": 1.69, "mean_Å": 1.73}}, "charge_e": 1.98, "volume_Å³": 10.6, "moment_μB": 0.0}, "at_the_start": {"neighbours": {"Hf": {"count": 3, "shortest_Å": 2.74, "mean_Å": 2.82}, "N": {"count": 3, "shortest_Å": 1.7, "mean_Å": 1.73}}, "charge_e": 2.1, "volume_Å³": 10.2, "moment_μB": 0.0, "atoms_near": "N 0.06 0.86 -1.47; N 0.39 -1.56 -0.63; N 1.46 0.08 0.98; Hf 1.75 -0.53 -2.04; Hf 0.09 0.44 2.71; N -0.36 2.23 1.82; N -0.99 -1.42 2.39; Hf 1.87 -2.15 0.83; N -2.98 0.91 -0.45; N -2.23 -2.30 -0.31; Hf -2.28 2.28 1.09; Hf -2.28 1.04 -2.45; Hf -0.71 -3.10 -1.59; N 3.13 -1.57 -0.74"}, "at_the_top": {"neighbours": {"Hf": {"count": 4, "shortest_Å": 2.78, "mean_Å": 2.95}, "N": {"count": 3, "shortest_Å": 1.68, "mean_Å": 1.84}}, "charge_e": 1.82, "volume_Å³": 11.3, "moment_μB": 0.0, "cell's_moment_μB": 0.8, "atoms_near": "N 0.16 0.53 -1.59; N 1.46 -0.37 0.82; N -0.23 1.53 1.49; N 0.45 -2.22 -0.94; Hf 0.25 -0.30 2.75; Hf -2.21 1.69 0.81; Hf 1.64 -1.01 -2.20; N -0.91 -1.97 2.15; N -3.04 0.42 -0.73; Hf 1.82 -2.60 0.54; Hf -2.29 0.50 -2.71"}, "moving_most_across_the_top": "the guest", "at_the_end": {"neighbours": {"Hf": {"count": 3, "shortest_Å": 2.94, "mean_Å": 2.97}, "N": {"count": 3, "shortest_Å": 1.7, "mean_Å": 1.7}}, "charge_e": 2.26, "volume_Å³": 10.8, "moment_μB": 0.0, "cell's_moment_μB": 0.5}, "jump_Å": 1.76, "neighbours_left_behind": 2, "other_atoms_that_moved_over_1_Å": [], "band": [[0.0, 0.0], [0.1, 0.06], [0.2, 0.44], [0.6, 0.97], [0.9, 0.76], [1.1, 0.55], [1.1, 0.58], [1.1, 0.88], [1.3, 0.43], [1.6, -0.2], [1.8, -0.28]], "other_bands'_tops_eV": ["1.27"], "moved_with_spin": false, "rise_in_the_cell's_pressure_from_start_to_top_GPa": -0.13, "estimated_change_at_a_relaxed_volume_eV": {"barrier": 0.0}}}], "run_times": ["r²SCAN relaxations and elastic bands in our DFT code, for a hop into a vacancy, 3 runs (111 atoms): 30 to 61 s each on one H200.", "searches for lower electronic states, and single points in r²SCAN, PBEsol and RPBE, in our DFT code, 4 runs (111 atoms): 88 to 155 s each on one H200.", "a search for paths on the learned potential PET-MAD-S 1.6, 4 runs (111 atoms): 571 to 827 s each on 4 vCPUs (AMD EPYC, Intel Xeon).", "r²SCAN relaxations and elastic bands in our DFT code, for a hop into a vacancy, 5 runs (111 atoms): 48 to 160 s each on one H100.", "searches for lower electronic states, and single points in r²SCAN, PBEsol and RPBE, in our DFT code, 11 runs (111 to 112 atoms): 37 to 146 s each on one H100.", "r²SCAN relaxations in our DFT code, of a guest on the host's site, 4 runs (112 atoms): 251 to 730 s each on 8 vCPUs (AMD EPYC 9755, Intel Xeon).", "r²SCAN relaxation of an element's crystal in our DFT code, 2 runs (2 to 4 atoms): 15 to 27 s each on 8 vCPUs (AMD EPYC).", "PBEsol relaxation of an element's crystal in our DFT code, 2 runs (2 to 4 atoms): 10 to 21 s each on 8 vCPUs (AMD EPYC).", "RPBE relaxation of an element's crystal in our DFT code, 2 runs (2 to 4 atoms): 11 to 36 s each on 8 vCPUs (AMD EPYC)."]}